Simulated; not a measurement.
{"material": "AlN with Zn on 8.33% of the cation sites and V on 4.17% of the cation sites, stress-free", "wanted": "its permittivity, stiffness and piezoelectric constants", "series": ["AlN with 4 X on cation sites and 2 V on cation sites, in a cell of 48 formula units, stress-free: the element X changes", "AlN with 4 Zn on cation sites and 2 X on cation sites, in a cell of 48 formula units, stress-free: the element X changes", "AlN with 2n Zn on cation sites and n V on cation sites, in a cell of 48 formula units, stress-free: the number n changes"], "method": "Plane-wave PAW DFT in our DFT code, at 0 K, in a neutral periodic cell of 48 formula units, Al42Zn4V2N48, with a smooth cutoff centred at 570 eV (510 in HSE06). Structures were searched with the learned potential PET-MAD, and relaxed on the forces of r²SCAN+rVV10. The cations are in one fixed quasi-random arrangement. The cell's a and c are relaxed, and it keeps its hexagonal shape. Values in r²SCAN, PBEsol, LDA and HSE06 are each relaxed again in that functional, on its own lattice. Gaps are between the last filled and the first empty level on four k-points that include Γ, after a search for lower electronic states. Optical permittivities and Born charges are by perturbation theory, on k-points that our DFT code refines. The ions' harmonic response, the stiffness and the Berry phases are by finite differences on the k-point (¼, ¼, ¼), and in HSE06 on those four points.", "definitions": "Permittivities are relative and at fixed strain, stiffnesses are at fixed field, and piezoelectric constants are the proper ones. All are those of one domain, with no part from moving walls, hopping defects or a change of phase. Axis 3 is c, from a cation to the anion that it bonds along c, and the tensors are averaged about it. d33f = e33/C33 and e31f = e31 − e33·C13/C33 are a clamped film's, kt² = e33²/(e33² + ε₀·ε33·C33), and the sound speed is the longitudinal one at open circuit. The effective polar frequency is that at which one vibration with all the Born charges' strength would give the ions' part of the permittivity. The shifts are means along axis 3, for a field or a strain along it, and linearity is tested only there. Coordinations are Hoppe's effective ones.", "known_errors": ["Mean errors of r²SCAN+rVV10 against measurements at room temperature, with marks that were set beforehand: undoped wurtzites' stiffness, 5% on 15 values (mark 10%); undoped wurtzites' piezoelectric constants, 17% on 6 values (mark 20%); undoped wurtzites' static permittivity, 8% on 5 values (mark 15%); AlScN's stiffness, 5% on 14 values (mark 10%) and 8% on 6 changes with doping (mark 50%); AlScN's piezoelectric constants e, 10% on 11 values (mark 20%) and 22% on 2 changes with doping (mark 50%); AlScN's piezoelectric constants d, 13% on 7 values (mark 30%); d33 in wurtzite alloys other than AlScN, 57% on 4 values (mark 30%), which misses; their gain in d33, 37% on 6 changes with doping (mark 50%); AlN alloys' coupling, 36% on 7 values (mark 30%) and 65% on 2 changes with doping (mark 50%), which misses; AlN alloys' sound speed, 6% on 5 values (mark 7%) and 20% on 3 changes with doping (mark 50%); AlN alloys' static permittivity, 19% on 8 values (mark 20%); wurtzites' optical permittivity, 12% on 11 values (mark 10%) and 37% on 5 changes with doping (mark 50%), which misses.", "For AlN and its alloys alone, the sizes were off by these amounts: static permittivity −35 to +15% (9 values); constants e −13 to +24% (14 values); constants d −22 to +28% (9 values); coupling −4 to +94% (7 values); stiffness −16 to +14% (19 values); optical permittivity −6 to −3% (3 values).", "Most alloys' measured values are films' or resonators', and laboratories differ by up to about half, so that error may not all be the method's. Strained films, GaN's piezoelectric constants and hosts other than AlN, GaN and ZnO weren't checked against measurements.", "Against denser k-meshes, in three alloys, the semilocal permittivities, stiffnesses and e33 moved by 0.2% at most, and the shears' e by under 2%.", "In 8 polar cells VASP, along our DFT code's patterns of shifts, differed on average by 12.6% in the ions' part of ε33, 1.2% in e33 and 0.3% in C33.", "In 12 nitride alloys, the standard deviation between two or three quasi-random arrangements was 0 to 8% in e33, 1 to 12% in d33f and 0 to 5% in ε33."], "phases": {"wurtzite": {"static_permittivity_33": {"r²SCAN+rVV10": 10.24, "r²SCAN": 10.27, "PBEsol": 11.03, "LDA": 10.73, "HSE06": 10.19}, "static_permittivity_11": {"r²SCAN+rVV10": 8.68, "r²SCAN": 8.71, "PBEsol": 9.29, "LDA": 9.06, "HSE06": 8.61}, "optical_permittivity_33": {"r²SCAN+rVV10": 4.88, "r²SCAN": 4.86, "PBEsol": 5.35, "LDA": 5.26, "HSE06": 4.66}, "optical_permittivity_11": {"r²SCAN+rVV10": 4.67, "r²SCAN": 4.65, "PBEsol": 5.09, "LDA": 5.01, "HSE06": 4.48}, "e33_C_per_m2": {"r²SCAN+rVV10": 1.41, "r²SCAN": 1.36, "PBEsol": 1.5, "LDA": 1.57, "HSE06": 1.4}, "e31_C_per_m2": {"r²SCAN+rVV10": -0.55, "r²SCAN": -0.53, "PBEsol": -0.59, "LDA": -0.62, "HSE06": -0.55}, "e15_C_per_m2": {"r²SCAN+rVV10": -0.28, "r²SCAN": -0.27, "PBEsol": -0.31, "LDA": -0.33, "HSE06": -0.28}, "d33_pm_per_V": {"r²SCAN+rVV10": 5.3, "r²SCAN": 5.0, "PBEsol": 6.2, "LDA": 6.3, "HSE06": 5.3}, "d31_pm_per_V": {"r²SCAN+rVV10": -2.2, "r²SCAN": -2.1, "PBEsol": -2.6, "LDA": -2.6, "HSE06": -2.2}, "d15_pm_per_V": {"r²SCAN+rVV10": -2.6, "r²SCAN": -2.4, "PBEsol": -3.1, "LDA": -3.1, "HSE06": -2.5}, "d33f_pm_per_V": {"r²SCAN+rVV10": 3.93, "r²SCAN": 3.8, "PBEsol": 4.52, "LDA": 4.51, "HSE06": 3.93}, "e31f_C_per_m2": {"r²SCAN+rVV10": -0.98, "r²SCAN": -0.94, "PBEsol": -1.08, "LDA": -1.14, "HSE06": -0.98}, "thickness_coupling_kt2_percent": {"r²SCAN+rVV10": 5.8, "r²SCAN": 5.4, "PBEsol": 6.5, "LDA": 6.9, "HSE06": 5.8}, "C33_GPa": {"r²SCAN+rVV10": 360, "r²SCAN": 359, "PBEsol": 331, "LDA": 348, "HSE06": 356}, "C11_GPa": {"r²SCAN+rVV10": 381, "r²SCAN": 379, "PBEsol": 354, "LDA": 372, "HSE06": 380}, "C12_GPa": {"r²SCAN+rVV10": 139, "r²SCAN": 136, "PBEsol": 134, "LDA": 143, "HSE06": 138}, "C13_GPa": {"r²SCAN+rVV10": 111, "r²SCAN": 108, "PBEsol": 110, "LDA": 116, "HSE06": 111}, "C44_GPa": {"r²SCAN+rVV10": 111, "r²SCAN": 112, "PBEsol": 101, "LDA": 105, "HSE06": 112}, "sound_speed_along_c_km_per_s": {"r²SCAN+rVV10": 10.35, "r²SCAN": 10.34, "PBEsol": 10.0, "LDA": 10.14, "HSE06": 10.3}, "gap_eV": {"r²SCAN+rVV10": 1.73, "r²SCAN": 1.74, "PBEsol": 1.5, "LDA": 1.48, "HSE06": 2.89}, "lattice_constants_A": {"r²SCAN+rVV10": [3.119, 4.998], "r²SCAN": [3.123, 5.005], "PBEsol": [3.127, 5.006], "LDA": [3.101, 4.966], "HSE06": [3.121, 4.995]}, "what_explains_them_in_r²SCAN+rVV10": {"c_over_a": 1.603, "mean_u": 0.3814, "least_and_most_buckling_of_a_column_A": [0.5, 0.64], "volume_per_cation_site_A3": 21.05, "density_g_per_cm3": 3.564, "by_element": {"Al": {"coordination": 4.0, "bond_A": 1.888, "bader_charge_e": 2.5, "born_charge_11_33_e": [2.6, 2.74], "shift_against_N_pm_per_MV_per_cm": 0.22, "shift_against_N_pm_per_percent_of_strain": 0.93}, "Zn": {"coordination": 3.9, "bond_A": 2.014, "bader_charge_e": 1.11, "born_charge_11_33_e": [1.78, 1.88], "shift_against_N_pm_per_MV_per_cm": 0.27, "shift_against_N_pm_per_percent_of_strain": 1.12}, "V": {"coordination": 3.9, "bond_A": 1.817, "bader_charge_e": 2.0, "born_charge_11_33_e": [3.04, 3.52], "shift_against_N_pm_per_MV_per_cm": 0.19, "shift_against_N_pm_per_percent_of_strain": 1.27}, "N": {"coordination": 3.9, "bond_A": 1.891, "bader_charge_e": -2.36, "born_charge_11_33_e": [-2.55, -2.7]}}, "largest_shear_stress_that_the_held_shape_leaves_GPa": 0.3, "effective_polar_frequency_11_33_per_cm": [643, 588], "ions'_part_of_the_permittivity_33": {"linear": 5.36, "between fields of ±1 MV/cm": 5.36}, "with_the_ions_clamped": {"e33_C_per_m2": -0.55, "C33_GPa": 458}, "ions'_part_of_e33_C_per_m2": {"linear": 1.96, "between strains of ±0.5%": 1.96}}}}, "changes": {"from": "AlN, stress-free", "the wurtzite phase's static permittivity along c": {"r²SCAN+rVV10": 1.09, "r²SCAN": 1.1, "PBEsol": 1.24, "LDA": 1.2, "HSE06": 1.04, "methods_agree_on_the_sign": "yes"}, "the wurtzite phase's e33, in C/m²": {"r²SCAN+rVV10": -0.1, "r²SCAN": -0.1, "PBEsol": -0.09, "LDA": -0.07, "HSE06": -0.13, "methods_agree_on_the_sign": "yes"}, "the wurtzite phase's d33 with its plane clamped, in pm/V": {"r²SCAN+rVV10": 0.01, "r²SCAN": -0.01, "PBEsol": 0.04, "LDA": 0.08, "HSE06": -0.09, "methods_agree_on_the_sign": "no"}, "the wurtzite phase's thickness coupling kt², in %": {"r²SCAN+rVV10": -1.0, "r²SCAN": -1.0, "PBEsol": -1.1, "LDA": -1.0, "HSE06": -1.3, "methods_agree_on_the_sign": "yes"}, "the wurtzite phase's C33, in GPa": {"r²SCAN+rVV10": -24, "r²SCAN": -25, "PBEsol": -23, "LDA": -23, "HSE06": -25, "methods_agree_on_the_sign": "yes"}}, "r²SCAN+rVV10_structure_of_the_wurtzite_phase": {"cell_A": [[9.357, 0.0, 0.0], [0.0, 10.804, 0.0], [0.0, 0.0, 9.996]], "fractional_positions": {"Al": "0.9994 0.0016 0.0006; 0.1663 0.2492 0.0002; 0.9994 0.1665 0.2502; 0.1643 0.4154 0.2514; 0.0006 0.0004 0.4995; 0.1670 0.2503 0.4982; 0.0004 0.1670 0.7492; 0.1618 0.4142 0.7522; 0.9999 0.4993 0.0002; 0.1618 0.7527 0.0008; 0.0045 0.6633 0.2515; 0.1668 0.9176 0.2519; 0.9993 0.4977 0.5016; 0.1660 0.7513 0.4951; 0.9967 0.6639 0.7500; 0.1666 0.9212 0.7526; 0.3329 0.0013 0.9988; 0.5005 0.2498 0.0010; 0.3327 0.1675 0.2507; 0.4963 0.4137 0.2518; 0.4997 0.2487 0.4989; 0.3341 0.1668 0.7503; 0.3326 0.4955 0.0024; 0.5031 0.7519 0.9966; 0.3290 0.6644 0.2521; 0.5002 0.9217 0.2531; 0.4960 0.7532 0.4954; 0.4993 0.9215 0.7516; 0.6671 0.0016 0.0002; 0.8327 0.2491 0.9994; 0.6675 0.1669 0.2508; 0.6671 0.0004 0.5004; 0.8334 0.2490 0.5006; 0.6653 0.1664 0.7489; 0.8329 0.4158 0.7473; 0.6673 0.5001 0.9951; 0.8337 0.7511 0.9957; 0.8329 0.9219 0.2522; 0.6682 0.4936 0.5020; 0.8376 0.7526 0.4990; 0.6705 0.6655 0.7493; 0.8339 0.9182 0.7500", "Zn": "0.3323 0.0021 0.5018; 0.5063 0.4130 0.7531; 0.3337 0.4978 0.4935; 0.8420 0.4121 0.2552", "V": "0.3320 0.6680 0.7492; 0.6663 0.6671 0.2483", "N": "0.9999 0.9984 0.1898; 0.1655 0.2494 0.1888; 0.9993 0.1653 0.4409; 0.1561 0.4132 0.4384; 0.0000 0.9994 0.6910; 0.1671 0.2508 0.6907; 0.0004 0.1664 0.9390; 0.1664 0.4163 0.9404; 0.0093 0.5056 0.1851; 0.1672 0.7506 0.1886; 0.9992 0.6654 0.4414; 0.1557 0.9121 0.4380; 0.0010 0.5003 0.6929; 0.1678 0.7489 0.6932; 0.9989 0.6676 0.9392; 0.1648 0.9165 0.9422; 0.3336 0.9991 0.1896; 0.5013 0.2491 0.1903; 0.3326 0.1765 0.4357; 0.5108 0.4127 0.4370; 0.3325 0.9990 0.7050; 0.4993 0.2412 0.6868; 0.3334 0.1679 0.9421; 0.5005 0.4177 0.9548; 0.3324 0.5005 0.1919; 0.5024 0.7481 0.1898; 0.3329 0.6768 0.4373; 0.5114 0.9126 0.4379; 0.3229 0.5152 0.7046; 0.4988 0.7481 0.6906; 0.3327 0.6676 0.9369; 0.5011 0.9158 0.9422; 0.6663 0.9989 0.1894; 0.8327 0.2404 0.1858; 0.6683 0.1647 0.4404; 0.8340 0.4156 0.4532; 0.6674 0.9979 0.6915; 0.8332 0.2484 0.6921; 0.6658 0.1661 0.9391; 0.8329 0.4171 0.9400; 0.6585 0.5143 0.1899; 0.8302 0.7482 0.1914; 0.6671 0.6656 0.4320; 0.8334 0.9165 0.4406; 0.6755 0.5069 0.6879; 0.8338 0.7516 0.6890; 0.6672 0.6681 0.9394; 0.8333 0.9165 0.9411"}}, "run_times": ["one phase's search with PET-MAD, and its r²SCAN+rVV10 relaxations in our DFT code, 2 runs (96 atoms): 84 to 161 s each on 8 vCPUs (AMD EPYC).", "r²SCAN+rVV10 relaxations and responses to fields and strains, for 1 phase, in our DFT code (96 atoms): 56 s on one H200.", "the phases relaxed again in r²SCAN, in our DFT code, with steps from PET-MAD (96 atoms): 34 s on 8 vCPUs (AMD EPYC).", "r²SCAN relaxations and responses to fields and strains, for 1 phase, in our DFT code (96 atoms): 35 s on one H200.", "the phases relaxed again in PBEsol, in our DFT code, with steps from PET-MAD (96 atoms): 68 s on 8 vCPUs (AMD EPYC).", "PBEsol relaxations and responses to fields and strains, for 1 phase, in our DFT code (96 atoms): 46 s on one H200.", "the phases relaxed again in LDA, in our DFT code, with steps from PET-MAD (96 atoms): 45 s on 8 vCPUs (AMD EPYC).", "LDA relaxations and responses to fields and strains, for 1 phase, in our DFT code (96 atoms): 28 s on one H200.", "HSE06 relaxations and responses to fields and strains, for 1 phase, in our DFT code (96 atoms): 140 s on one H200."]}